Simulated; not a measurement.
{"material": "amorphous SiO₂/largely crystalline HfO₂ with an oxide layer of 75% Ti and 25% C", "family": "dipole layers between amorphous silica and largely crystalline hafnia", "design": {"dopant": "Ti", "codopant": "C", "share": 25}, "added_cations_1e14_per_cm2": {"C": 1.81, "Ti": 5.44}, "method": "Learned potentials made this structure. NEP89 quenched the two films, and PET-MAD relaxed them, and then, with every mass set to 25 u, melted the middle of the stack at 5000 K, held it at 3200 K for 4.5 ps, cooled it to 1400 K in 9 ps and then to 100 K, and relaxed it. r²SCAN at 500 eV (PAW, Γ point, dipole correction) then relaxed it for up to 12 steps, towards 0.12 eV/Å. Atoms tagged 0 stayed where the potentials put them, and those tagged 2 moved as one body. The undoped stacks' and crystalline oxides' values were calculated beforehand in the DFT code, with the same PAW files. A threshold shift is the vacuum step of a blank, which is the same stack with a layer of HfO₂, less this stack's. In trials with C alone, no chain of bonds joined the silica to the hafnia in 12 of 16 cells. The shift of such a cell is that of two separate faces with the oxide between them, and not of a bonded gate stack. About half of the carbon was free CO₂.", "check_against_measurements": "This method missed its check: for six elements, differences between mean shifts were 0.32 V off, where 0.25 was allowed and predicting no change gives 0.44. That supports a large change's direction, and not its size. The other quantities are unchecked. No measured shift was compared for C. Measured with Ti alone, in other stacks: about +0.25 V for 1 nm of its oxide (Maeng et al., Applied Physics Letters 96, 082905, 2010).", "limits": "There is no silicon channel, gate metal or fixed charge, and the layer was put at the interface by hand. The potentials have no explicit long-range electrostatics. PET-MAD's energies favour large dipoles more than r²SCAN's do, so it probably exaggerates differences between layers. The slab's free faces can set its gap. The melt's height is fixed by an assumed volume for each oxide, which the added thickness mostly repeats.", "note": "This is one small glass. Its step scatters from glass to glass by 0.6 to 1.2 V, depending on the layer, so only the mean of many is a prediction. A state's shares are as the DFT code divides it among the atoms, and another division would give other shares.", "zero_of_the_shifts": "The blank only adds HfO₂ to HfO₂, which should shift nothing, yet its vacuum step lies 0.26 ± 0.05 V from that of the stack with no layer, for an unknown cause. So the zero of these shifts is unsure by about that much, and those from the blank were mostly more negative than the measured ones. This layer's mean shift is negative from the blank and positive from the stack with no layer, so the calculation doesn't show which way it moves a threshold.", "threshold_shift_of_all_cells_V": {"mean": -0.143, "standard_error": 0.059, "cells": 124, "mean_from_the_stack_with_no_layer": 0.131}, "r2SCAN": {"vacuum_step_hafnia_less_silica_eV": 0.4, "slab_gap_eV": 1.505, "highest_filled_state_shares": {"O": 0.96, "Si": 0.0, "Hf": 0.04, "Ti": 0.0, "C": 0.0}, "lowest_empty_state_shares": {"O": 0.21, "Si": 0.02, "Hf": 0.0, "Ti": 0.77, "C": 0.0}, "threshold_shift_V": -2.08, "largest_force_left_eV_per_angstrom": 0.067, "dopants": {"C": {"effective_coordination_number": 2.47, "oxygen_bond_angstrom": 1.218, "share_of_its_oxygens_on_Si": 0.0, "share_of_its_oxygens_on_Hf": 0.4}, "Ti": {"effective_coordination_number": 4.22, "oxygen_bond_angstrom": 1.859, "share_of_its_oxygens_on_Si": 0.29, "share_of_its_oxygens_on_Hf": 0.62}}, "Si_O_Si_bridges": 43, "oxygens_on_one_Si": 10, "O_O_bonds": 0}, "structure_from_the_learned_potentials": {"cell_angstrom": [10.5, 10.5, 29.0], "elements": "O O Si O O Si O Si Si O O O Si O O O O O O O O O O Si O O O O O Si Si O Si Si O O O O Si O O O O Si Si O Si Si Si O O Si Si O Si O O O Si O O O Si O Si O O Si O O O Si O O Hf O O O Hf O Hf O O O O O O Hf O O Hf O O O O O Hf O Hf O Hf O Hf O Hf Hf O Hf Hf Hf O Hf O O Hf O O Hf O Hf O Hf O O O O O O O O Hf Hf O Hf O O O O Hf O Hf O O O O O Ti O O Ti O C O O O O O O O O C Ti Ti Ti O O Ti O", "tags": "101110010000011110111100011001100101111000100010100000101101001000011010121221211211122112111121122211222212222121212122112212211112111222211212111111111111111111111111", "positions_angstrom": [[6.546, 6.833, 10.627], [4.267, 9.809, 8.632], [4.844, 3.648, 12.803], [7.961, 2.738, 11.653], [1.329, 4.541, 11.809], [1.011, 0.326, 6.585], [6.202, 9.382, 6.712], [8.072, 9.77, 12.756], [4.406, 6.244, 7.053], [1.91, 1.123, 5.483], [3.037, 5.492, 7.444], [6.726, 3.792, 5.024], [10.164, 8.204, 6.472], [1.008, 6.223, 9.938], [9.699, 4.139, 10.243], [5.779, 3.261, 14.048], [3.593, 4.534, 13.35], [7.624, 4.59, 7.442], [2.201, 8.677, 9.861], [5.544, 4.83, 11.89], [4.399, 2.231, 12.024], [2.91, 0.561, 10.541], [8.337, 10.475, 7.702], [10.288, 6.881, 9.013], [7.386, 8.302, 8.751], [1.718, 3.895, 9.166], [8.113, 8.855, 11.413], [5.408, 3.419, 7.306], [9.9, 5.67, 8.007], [8.826, 2.092, 12.895], [5.354, 6.409, 11.617], [10.489, 1.35, 7.29], [3.357, 1.663, 6.01], [0.761, 4.52, 10.303], [8.288, 2.269, 6.37], [3.678, 2.866, 15.813], [5.349, 7.545, 12.775], [5.6, 6.207, 18.146], [7.755, 7.807, 10.254], [9.252, 4.658, 5.52], [2.946, 2.609, 7.291], [0.332, 9.541, 5.859], [7.819, 5.856, 15.071], [2.288, 4.052, 7.619], [7.985, 3.82, 6.052], [8.599, 2.178, 9.006], [8.286, 3.266, 10.167], [4.647, 9.438, 7.091], [2.779, 10.074, 9.227], [0.233, 6.815, 5.837], [1.908, 10.267, 7.809], [6.268, 4.406, 8.295], [8.918, 1.454, 7.608], [4.84, 5.424, 5.688], [0.714, 4.112, 13.309], [10.433, 8.205, 8.086], [4.054, 9.9, 12.679], [6.855, 3.948, 9.721], [7.622, 9.087, 7.365], [9.162, 7.018, 10.12], [4.16, 0.255, 6.238], [5.475, 5.844, 8.262], [3.467, 0.863, 12.112], [4.175, 7.852, 6.844], [10.364, 5.351, 6.475], [8.543, 8.26, 6.312], [1.026, 4.237, 6.618], [5.3, 9.068, 13.381], [3.862, 6.618, 10.928], [4.233, 2.712, 5.094], [8.425, 9.201, 14.224], [5.255, 3.833, 5.709], [2.082, 5.458, 16.201], [6.632, 0.76, 23.916], [6.257, 2.512, 19.75], [6.635, 4.26, 23.926], [1.381, 0.758, 23.916], [0.145, 0.413, 20.193], [2.676, 9.5, 23.547], [0.023, 7.568, 16.169], [6.575, 5.846, 19.772], [9.402, 2.508, 22.157], [5.432, 0.697, 20.36], [2.954, 0.204, 16.165], [7.799, 1.073, 19.661], [9.074, 7.76, 23.968], [6.68, 6.006, 21.964], [9.237, 2.283, 16.245], [5.323, 4.25, 20.316], [6.677, 9.51, 21.959], [1.355, 6.282, 19.889], [5.538, 8.734, 14.98], [0.128, 7.764, 20.267], [5.927, 7.774, 20.322], [6.681, 2.516, 21.962], [8.407, 6.26, 18.918], [9.385, 7.786, 18.012], [1.429, 6.004, 21.964], [2.679, 2.504, 23.55], [6.633, 7.761, 23.917], [6.621, 9.595, 19.814], [0.304, 6.073, 18.159], [7.928, 9.506, 23.542], [4.149, 9.502, 22.157], [0.015, 0.758, 22.443], [7.929, 2.506, 23.547], [3.099, 0.028, 18.897], [7.929, 6.007, 23.549], [2.678, 6.002, 23.552], [0.014, 7.757, 22.443], [3.822, 7.754, 23.974], [1.77, 8.944, 16.306], [3.827, 4.252, 23.976], [4.72, 5.692, 15.642], [5.263, 7.754, 22.446], [8.716, 0.353, 16.911], [4.151, 6.004, 22.163], [5.829, 2.593, 15.941], [1.38, 7.754, 23.919], [0.018, 4.257, 22.447], [0.15, 5.426, 14.075], [1.685, 9.447, 19.82], [9.073, 0.754, 23.968], [9.4, 9.508, 22.151], [0.554, 1.44, 15.65], [3.821, 0.749, 23.97], [1.431, 2.514, 21.963], [3.349, 8.07, 17.013], [7.463, 3.076, 16.87], [1.676, 3.48, 14.442], [5.14, 7.34, 16.657], [5.268, 4.256, 22.45], [0.225, 4.48, 20.244], [9.477, 4.369, 18.714], [8.297, 2.116, 14.416], [4.154, 2.506, 22.163], [1.427, 9.505, 21.96], [9.077, 4.255, 23.97], [5.263, 0.754, 22.444], [8.524, 9.242, 19.151], [7.377, 9.718, 15.851], [1.384, 4.257, 23.925], [6.48, 10.09, 12.913], [9.401, 6.007, 22.16], [9.79, 2.325, 18.293], [9.0, 0.549, 12.426], [4.32, 0.346, 17.632], [2.355, 1.178, 13.247], [1.052, 9.368, 14.256], [3.35, 4.594, 15.171], [10.196, 2.942, 12.88], [7.984, 5.779, 13.927], [1.551, 8.053, 12.513], [5.127, 2.01, 18.024], [7.664, 8.054, 16.863], [2.687, 7.702, 19.811], [7.719, 3.954, 19.588], [5.639, 9.557, 17.96], [9.875, 4.279, 16.59], [0.632, 9.24, 18.032], [1.692, 8.395, 13.783], [0.369, 5.742, 15.946], [9.346, 0.587, 18.903], [2.171, 1.679, 15.025], [8.133, 5.706, 12.78], [5.91, 0.681, 15.841], [2.263, 7.333, 11.001], [2.461, 7.727, 14.531]]}, "structure_after_r2SCAN": {"cell_angstrom": [10.5, 10.5, 29.0], "elements": "O O Si O O Si O Si Si O O O Si O O O O O O O O O O Si O O O O O Si Si O Si Si O O O O Si O O O O Si Si O Si Si Si O O Si Si O Si O O O Si O O O Si O Si O O Si O O O Si O O Hf O O O Hf O Hf O O O O O O Hf O O Hf O O O O O Hf O Hf O Hf O Hf O Hf Hf O Hf Hf Hf O Hf O O Hf O O Hf O Hf O Hf O O O O O O O O Hf Hf O Hf O O O O Hf O Hf O O O O O Ti O O Ti O C O O O O O O O O C Ti Ti Ti O O Ti O", "tags": "101110010000011110111100011001100101111000100010100000101101001000011010121221211211122112111121122211222212222121212122112212211112111222211212111111111111111111111111", "positions_angstrom": [[6.525, 6.729, 10.545], [4.267, 9.809, 8.632], [4.757, 3.594, 12.747], [7.894, 2.721, 11.604], [1.259, 4.514, 11.771], [1.011, 0.326, 6.585], [6.202, 9.382, 6.712], [7.965, 9.712, 12.653], [4.406, 6.244, 7.053], [1.91, 1.123, 5.483], [3.037, 5.492, 7.444], [6.726, 3.792, 5.024], [10.164, 8.204, 6.472], [1.008, 6.199, 9.896], [9.655, 4.157, 10.198], [5.669, 3.229, 14.006], [3.472, 4.452, 13.226], [7.624, 4.59, 7.442], [2.231, 8.629, 9.791], [5.487, 4.755, 11.828], [4.349, 2.181, 11.942], [2.814, 0.58, 10.473], [8.337, 10.475, 7.702], [10.288, 6.881, 9.013], [7.386, 8.302, 8.751], [1.702, 3.874, 9.151], [8.062, 8.779, 11.348], [5.408, 3.419, 7.306], [9.9, 5.67, 8.007], [8.772, 2.008, 12.786], [5.306, 6.319, 11.509], [10.489, 1.35, 7.29], [3.357, 1.663, 6.01], [0.723, 4.504, 10.269], [8.288, 2.269, 6.37], [3.526, 2.855, 15.697], [5.203, 7.509, 12.594], [5.208, 5.986, 17.937], [7.726, 7.722, 10.219], [9.252, 4.658, 5.52], [2.946, 2.609, 7.291], [0.332, 9.541, 5.859], [7.697, 5.603, 15.082], [2.288, 4.052, 7.619], [7.985, 3.82, 6.052], [8.599, 2.178, 9.006], [8.261, 3.268, 10.149], [4.647, 9.438, 7.091], [2.767, 10.059, 9.208], [0.233, 6.815, 5.837], [1.908, 10.267, 7.809], [6.268, 4.406, 8.295], [8.918, 1.454, 7.608], [4.84, 5.424, 5.688], [0.572, 4.032, 13.221], [10.433, 8.205, 8.086], [3.93, 9.85, 12.523], [6.832, 3.933, 9.704], [7.622, 9.087, 7.365], [9.147, 6.96, 10.101], [4.16, 0.255, 6.238], [5.475, 5.844, 8.262], [3.384, 0.848, 12.039], [4.175, 7.852, 6.844], [10.364, 5.351, 6.475], [8.543, 8.26, 6.312], [1.026, 4.237, 6.618], [5.168, 9.02, 13.22], [3.836, 6.474, 10.748], [4.233, 2.712, 5.094], [8.29, 9.12, 14.106], [5.255, 3.833, 5.709], [1.881, 5.374, 16.111], [6.193, 0.522, 23.699], [5.906, 2.296, 19.601], [6.196, 4.021, 23.709], [0.942, 0.52, 23.7], [-0.238, 0.173, 20.019], [2.237, 9.262, 23.331], [-0.262, 7.41, 16.018], [6.18, 5.616, 19.571], [8.963, 2.269, 21.94], [5.038, 0.454, 20.123], [2.73, 0.148, 16.075], [7.428, 0.848, 19.475], [8.634, 7.521, 23.752], [6.241, 5.768, 21.748], [9.074, 2.091, 16.114], [4.924, 4.022, 20.093], [6.238, 9.271, 21.742], [0.959, 6.026, 19.69], [5.325, 8.687, 14.805], [-0.282, 7.522, 20.025], [5.544, 7.555, 20.086], [6.242, 2.278, 21.746], [7.993, 6.037, 18.641], [9.034, 7.566, 17.835], [0.99, 5.766, 21.748], [2.24, 2.265, 23.334], [6.194, 7.523, 23.701], [6.274, 9.376, 19.636], [-0.082, 5.865, 17.948], [7.489, 9.268, 23.326], [3.71, 9.264, 21.94], [-0.424, 0.519, 22.226], [7.49, 2.267, 23.33], [2.693, -0.145, 18.818], [7.49, 5.768, 23.333], [2.238, 5.763, 23.335], [-0.425, 7.518, 22.227], [3.383, 7.515, 23.758], [1.479, 8.842, 16.172], [3.388, 4.014, 23.76], [4.512, 5.776, 15.399], [4.824, 7.516, 22.23], [8.527, 0.148, 16.738], [3.712, 5.766, 21.947], [5.644, 2.474, 15.879], [0.941, 7.515, 23.703], [-0.422, 4.019, 22.23], [-0.094, 5.3, 13.954], [1.294, 9.19, 19.661], [8.634, 0.516, 23.751], [8.961, 9.27, 21.934], [0.406, 1.347, 15.506], [3.382, 0.51, 23.753], [0.992, 2.275, 21.746], [3.1, 8.081, 16.86], [7.301, 2.962, 16.779], [1.536, 3.439, 14.359], [4.947, 7.326, 16.581], [4.829, 4.018, 22.234], [-0.225, 4.275, 20.026], [9.057, 4.156, 18.48], [8.214, 2.042, 14.274], [3.714, 2.268, 21.946], [0.988, 9.266, 21.744], [8.638, 4.017, 23.754], [4.824, 0.516, 22.228], [8.158, 9.022, 18.935], [7.157, 9.592, 15.678], [0.945, 4.018, 23.708], [6.365, 10.022, 12.744], [8.962, 5.768, 21.944], [9.484, 2.109, 18.172], [8.897, 0.475, 12.288], [3.936, 0.153, 17.601], [2.29, 1.15, 13.182], [0.869, 9.28, 14.079], [3.203, 4.6, 15.055], [10.176, 2.794, 12.708], [7.815, 5.74, 13.937], [1.429, 7.945, 12.367], [4.834, 1.808, 17.828], [7.256, 7.865, 16.666], [2.287, 7.458, 19.616], [7.344, 3.748, 19.448], [5.323, 9.381, 17.754], [9.726, 4.033, 16.415], [0.312, 9.07, 17.846], [1.476, 8.265, 13.654], [0.153, 5.583, 15.85], [8.996, 0.379, 18.736], [2.043, 1.658, 14.947], [7.909, 5.886, 12.789], [5.859, 0.622, 15.561], [2.284, 7.277, 10.922], [2.135, 7.533, 14.439]]}, "run_times": ["melt and quench of 2 cells with the learned potential PET-MAD, 64 runs (168 atoms): 2,254 to 6,858 s each on 4 vCPUs (AMD EPYC, Intel Xeon).", "r²SCAN relaxation, 124 runs (168 atoms): 97 to 1,110 s each on 16 vCPUs (AMD EPYC, Intel Xeon).", "HSE06 single point, 4 runs (168 atoms): 434 to 783 s each on 16 vCPUs (AMD EPYC, Intel Xeon)."]}